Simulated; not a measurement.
{"formula": "YPt2Ge3", "space_group": "C2/m", "property": "electric field gradients and quadrupole couplings", "method": {"name": "r²SCAN", "program": "dft", "known_error": "These runs use's own PAW data, which differ from the ground state's."}, "notes": ["The gradients are for atoms at rest. Vzz is the tensor's principal value of largest size. A coupling is the size of eQVzz/h, for the isotope's tabulated quadrupole moment Q (Stone, IAEA, INDC(NDS)-0833, 2021). A site's number counts its element's sites in the structure's order.", "Spin–orbit coupling is left out, which can move the gradients at and beside Pt. In our tests it moved some heavy elements' by next to nothing, and Bi's in Bi₂Se₃ by over half."], "caution": "Some of these results are doubtful; see the notes after them.", "values": {"sites": {"Y": {"Vzz_1e21_V_per_m2": 7.22, "asymmetry": 0.44}, "Pt1": {"Vzz_1e21_V_per_m2": -9.32, "asymmetry": 1.0}, "Pt2": {"Vzz_1e21_V_per_m2": -12.8, "asymmetry": 0.33, "Vzz_axis": "towards a neighbouring Pt"}, "Ge1": {"Vzz_1e21_V_per_m2": -6.61, "asymmetry": 0.56, "isotope": "73Ge", "quadrupole_coupling_size_MHz": 31.3, "highest_NQR_line_MHz": 5.08}, "Ge2": {"Vzz_1e21_V_per_m2": -9.89, "asymmetry": 0.64, "isotope": "73Ge", "quadrupole_coupling_size_MHz": 46.9, "highest_NQR_line_MHz": 7.54}, "Ge3": {"Vzz_1e21_V_per_m2": 6.3, "asymmetry": 0.23, "isotope": "73Ge", "quadrupole_coupling_size_MHz": 29.9, "highest_NQR_line_MHz": 4.95}}}, "structure": {"cell": {"a": 15.816, "b": 4.124, "c": 7.443, "beta": 115.43}, "sites": [["Y", "4i", 0.1245, 0, 0.1513], ["Pt", "4i", 0.2113, 0, 0.6936], ["Pt", "4i", 0.4899, 0, 0.1774], ["Ge", "4i", 0.0442, 0, 0.677], ["Ge", "4i", 0.3172, 0, 0.1088], ["Ge", "4i", 0.3393, 0, 0.5405]], "relaxed_in": "r²SCAN", "starting_structure": "a calculated one from the Alexandria database"}, "ground_state": {"method": "r²SCAN", "program": "dft", "energy_above_hull_meV_per_atom": 79, "magnetic_order": "none"}, "notes_on_the_results": {"notes": ["By Löwdin's projections in the DFT code, Pt1's d orbitals hold 8.91 electrons, and dxy + dx²−y² − (dxz + dyz)/2 − dz² is −0.04, with z along the axis of Vzz; Pt2's d orbitals hold 8.96 electrons, and dxy + dx²−y² − (dxz + dyz)/2 − dz² is −0.10, with z along the axis of Vzz. These counts move charge from anions to cations, so they compare only between sites with like neighbours, and to about 0.03 electron. A positive imbalance makes Vzz more positive, but uneven p orbitals, which aren't counted, often outweigh it.", "The gradient at Pt1 and Pt2 is what is left of large parts that cancel.", "At Y, Ge1, Ge2 and Ge3, a coarser mesh of k-points may change the gradient by up to a quarter, or by 0.04 × 10²¹ V/m² where it is small.", "We haven't compared a gradient at Pt1 and Pt2 with measurement, so the known error doesn't cover it.", "Where the asymmetry is near 1, Vzz's sign and axis say little."]}, "run_times": {"this_property": ["r²SCAN single point with electric field gradients (12 atoms, 1,024 k-points): 1.9 min on 16 vCPUs (Intel Xeon).", "r²SCAN single point with electric field gradients on a coarser k-mesh as a check (12 atoms, 432 k-points): 2.1 min on 4 vCPUs (Intel Xeon).", "r²SCAN single point (12 atoms, 432 k-points): 13 s on 16 vCPUs (AMD EPYC).", "Together these used 42 vCPU-minutes."]}}